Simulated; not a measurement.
{"formula": "KUS2", "space_group": "R-3m", "property": "magnetic ground state among collinear orders", "method": {"name": "r²SCAN+rVV10", "program": "dft", "known_error": "On compounds of Ce, Yb and the actinides in our tests, it told rightly whether a magnet has a net moment or is an antiferromagnet in 29 of 41, and gave moments to 30 of 43 that have no magnetic order. Its competing phases and elements may have used any of our builds. Put on one zero, their energies agreed within 0.13 meV per atom in nine of ten, but about one magnetic run in fifty ended in another state."}, "notes": ["The moments are spins alone, and a site's is that within a sphere whose radius is about 0.4 of its atom's shortest bond.", "The values with spin–orbit coupling rest on a further run, with no atom moved and the spins started along c. All the others leave it out. A small change in an actinide's spin doesn't show that the coupling matters little.", "The polarisation is averaged over about 0.1 eV.", "A partly filled 5f shell has several states in r²SCAN, and a calculation can end in one that is up to 0.1 eV per atom above the lowest, with another gap and another ranking of the magnetic orders.", "The moments on uranium are the spins alone, without the orbital moment, which opposes the spin and is usually as large or larger. The real moments on uranium, and their order, may be quite different, or they may vanish.", "r²SCAN+rVV10 can give a metal moments that are too large, or that the real one lacks, and can choose the wrong order."], "caution": "Some of these results are doubtful; see the notes after them.", "structure": {"cell": {"a": 4.075, "c": 22.121}, "sites": [["K", "3a", 0, 0, 0], ["U", "3b", 0, 0, 0.5], ["S", "6c", 0, 0, 0.2371]], "relaxed_in": "r²SCAN+rVV10", "starting_structure": "a calculated one from the Alexandria database"}, "values": {"magnetic_order": "ferromagnetic", "kind_of_order_is_decided_in_this_method": false, "net_moment_μB_per_formula_unit": 3.0, "magnetisation_T": 0.33, "site_moments_μB": {"U": 2.52}, "spin_polarisation_at_fermi_level_percent": 100, "whole_band_gap_of_the_insulating_spin_eV": 3.24, "with_spin_orbit": {"sizes_of_spin_moments_μB": {"U": 2.37}, "net_spin_moment_μB_per_formula_unit": 2.89}, "without_it_on_the_same_k_points": {"sizes_of_spin_moments_μB": {"U": 2.52}, "net_spin_moment_μB_per_formula_unit": 3.0}, "list_of_orders": [{"order": "spins opposed in none of the U–U pairs at 4.07 Å and all at 7.74 Å", "energy_meV_per_magnetic_atom": -0.8}, {"order": "parallel spins", "energy_meV_per_magnetic_atom": 0}, {"order": "spins opposed in none of the U–U pairs at 4.07 Å and half at 7.74 Å", "energy_meV_per_magnetic_atom": 0.2}, {"order": "spins opposed in 1/3 of the U–U pairs at 4.07 Å and 5/6 at 7.74 Å", "energy_meV_per_magnetic_atom": 33}]}, "ground_state": {"method": "r²SCAN+rVV10", "program": "dft", "energy_above_hull_meV_per_atom": 0}, "notes_on_the_results": {"notes": ["By their coarse meshes of k-points, the list's energies can be several meV off.", "The magnetic order is undecided, since the lowest states are too close to rank with confidence. One of them has opposed spins and no net moment, and the values are for another.", "No state is clearly lower than this one, of those found from eight collinear starts. The list's distances and energies, per U, are from rougher runs with fewer k-points, on the structure relaxed from parallel spins. With the full k-points, and relaxed only where that promised a gain, the best other state lies 0.2 meV per U lower. That is so slight that parallel spins are shown by convention. The list leaves out further states, from +53 up.", "It is a half-metal, with its gap in the minority spin. r²SCAN puts the filled 5f levels of uranium too high and the empty ones too low, which can close a gap, and then makes its magnetic order and spin polarisation unreliable.", "The ground state's bands, in r²SCAN+rVV10, touch or overlap only slightly, and that functional can close a real gap."]}}